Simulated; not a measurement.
{"formula": "Cs4TlSbCl12", "space_group": "I4_1/amd", "property": "Bader charges", "method": {"name": "r²SCAN+rVV10, with Bader's analysis of the density", "program": "our DFT code", "known_error": "In our tests on over 100 crystals, our DFT code's and VASP's mean charges of an element differed by 0.01 e in the median, and by about 0.3 e at most, in perchlorates, where our DFT code's match a calculation with all the electrons."}, "notes": ["Sites are numbered by element in the order of the structure's list, and are given only where an element's atoms differ by 0.05 e or more.", "A Bader charge is not an oxidation state: in a salt it's usually smaller, and in an alloy it also counts how the atoms share the space.", "Our own script averages the atoms' charges, and gives any maximum of the density on a bond between two like atoms of a non-metal or metalloid to those atoms.", "The values leave out spin–orbit coupling.", "The remaining notes are on the crystal's structure and ground state.", "The gap of a halide in r²SCAN+rVV10 is typically 25 to 35% too narrow, by our tests."], "caution": "The crystal's structure or ground state is in some doubt; see the notes after the results.", "structure": {"origin_choice": 2, "cell": {"a": 10.295, "c": 20.681}, "sites": [["Cs", "16f", 0.2282, 0, 0], ["Tl", "4a", 0, 0.75, 0.125], ["Sb", "4b", 0, 0.25, 0.375], ["Cl", "8e", 0, 0.25, 0.2591], ["Cl", "8e", 0, 0.25, 0.7494], ["Cl", "16h", 0, -0.0036, 0.871], ["Cl", "16h", 0, 0.0173, 0.3762]], "relaxed_in": "r²SCAN+rVV10", "starting_structure": "a calculated one from the Materials Project"}, "values": {"mean_charges_e": {"Cs": 0.87, "Tl": 1.37, "Sb": 2.33, "Cl": -0.6}, "charges_of_unlike_sites_e": {"Cl1": -0.55, "Cl2": -0.65, "Cl3": -0.66, "Cl4": -0.54}, "mean_basin_volumes_Å3": {"Cs": 35.9, "Tl": 17.3, "Sb": 12.2, "Cl": 31.1}}, "ground_state": {"method": "r²SCAN+rVV10", "program": "our DFT code", "energy_above_hull_meV_per_atom": 0, "magnetic_order": "none"}, "notes_on_the_results": {"notes": ["The remaining notes are on the crystal's structure and ground state.", "Learned potentials relaxed some other structures of this formula and put them higher, and DFT didn't calculate them, so one may still be lower."]}, "run_times": {"this_property": ["Our DFT code, r²SCAN+rVV10 single point with Bader charges (36 atoms, 36 k-points): 31 s on 16 vCPUs (AMD EPYC)."]}}